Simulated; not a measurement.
{"formula": "TbPtP", "space_group": "P-6m2", "property": "band gap", "method": {"name": "HSE06, without phonons or spin–orbit coupling", "program": "our DFT code", "known_error": "In our tests HSE06 closed several narrow gaps, of up to 0.3 eV, and an optical one of 0.75 eV. A zero can also be false where the real crystal has a lower symmetry."}, "notes": ["The remaining notes are on the crystal's structure and ground state.", "Tb is calculated as trivalent, with its 4f electrons held in the core, so their moment and levels are left out. Its PAW file is pslibrary's, regenerated with an added f projector that was set by agreement with VASP.", "The ground state's values with spin–orbit coupling are our DFT code's without it, plus the changes that VASP finds in r²SCAN, since our DFT code can't add it with our PAW files that hold 4f electrons in the core."], "caution": "The crystal's structure or ground state is in some doubt; see the notes after the results.", "values": {"band_gap_eV": 0.0}, "structure": {"cell": {"a": 4.109, "c": 3.914}, "sites": [["Tb", "1a", 0, 0, 0], ["Pt", "1d", "1/3", "2/3", 0.5], ["P", "1f", "2/3", "1/3", 0.5]], "relaxed_in": "r²SCAN", "starting_structure": "a calculated one from the Materials Project"}, "ground_state": {"method": "r²SCAN", "program": "our DFT code", "energy_above_hull_meV_per_atom": 0, "band_gap_eV": 0.0, "band_gap_with_spin_orbit_eV": 0.0, "magnetic_order_without_4f_moments": "none"}, "notes_on_the_results": {"notes": ["The remaining notes are on the crystal's structure and ground state.", "Only estimates put some other structures of this formula higher, so one may still be lower. They rest on stored DFT results in VASP's r²SCAN, shifted by a fit to the scale of our DFT code's r²SCAN. Only the shift depends on structures that a learned potential relaxed."]}, "run_times": {"this_property": ["Our DFT code, HSE06 single point with band energies (3 atoms, 7×7×7 k-mesh, bands at 5 k-points): 53 s on 16 vCPUs (AMD EPYC)."]}}